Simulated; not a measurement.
{"formula": "MnRuGe", "space_group": "P-62m", "property": "plasma frequency and Fermi velocity", "method": {"name": "r²SCAN", "program": "The DFT code and BoltzTraP2 26.3.1", "known_error": "In our tests on 28 metals, its plasma frequencies missed the measured ones by 13% in the median and were mostly too high, most of all in the magnets Fe and FeSn, at 1.7 and 2.6 times the measured."}, "notes": ["BoltzTraP2 interpolated the bands from 154 irreducible k-points. The sums over the Fermi surface are at 300 K, without spin–orbit coupling. The plasma frequency is Drude's, unscreened. All electrons are taken to have one mean free path λ, which isn't calculated. Correlations that make electrons heavier are left out.", "These are the figures of the magnetic order that is given, and can change much with that order.", "The remaining notes are on the crystal's structure and ground state.", "r²SCAN can give a metal moments that are too large, or that the real one lacks, and can choose the wrong order.", "r²SCAN's large moments on Mn made several metals' volumes over 5% too large in our tests."], "values": {"plasma_frequency_eV": 2.96, "rms_fermi_velocity_1e5_m_per_s": 3.82, "resistivity_times_mean_free_path_1e-16_ohm_m2": 24.0, "lowest_plasma_frequency_eV": 2.29, "highest_plasma_frequency_eV": 3.98, "resistivity_times_mean_free_path_along_best_axis_1e-16_ohm_m2": 14.7, "resistivity_times_mean_free_path_along_worst_axis_1e-16_ohm_m2": 35.1, "spin_polarisation_of_current_percent": 31}, "structure": {"cell": {"a": 6.819, "c": 3.214}, "sites": [["Mn", "3f", 0.3929, 0, 0], ["Ru", "3g", 0.7297, 0, 0.5], ["Ge", "1a", 0, 0, 0], ["Ge", "2d", "1/3", "2/3", 0.5]], "relaxed_in": "r²SCAN", "starting_structure": "a calculated one from the Alexandria database"}, "ground_state": {"method": "r²SCAN", "program": "dft", "energy_above_hull_meV_per_atom": 0, "magnetic_order": "ferromagnetic"}, "notes_on_the_results": {"notes": ["The plasma frequency is 2.29 eV in the ab plane and 3.98 along c, with a root mean square of 2.96.", "The resistivity times λ is 35.1 × 10⁻¹⁶ Ω m² in the ab plane and 14.7 along c, with a harmonic mean of 24.0.", "The mean plasma frequency is 2.40 eV for the majority spin and 1.74 eV for the minority spin, which add in squares. In these sums the two spins have 0.25 and 0.08 states per eV and atom, with root-mean-square velocities of 3.56 and 4.50 × 10⁵ m/s. With one relaxation time, the current's spin polarisation is 31%, in favour of the majority spin."]}, "run_times": {"this_property": ["r²SCAN single point with band energies, 3 runs (9 atoms, 1,024 k-points, spin-polarised): from 20 s (bands at 154 k-points) to 60 s (bands at 320 k-points) on 16 vCPUs (AMD EPYC), summing to 1.7 min.", "BoltzTraP2, band interpolation and Boltzmann transport, 2 runs (9 atoms, 10 bands): 5 s (64 irreducible k-points) and 5 s (154 irreducible k-points) on 4 vCPUs (AMD EPYC).", "Together these used 28 vCPU-minutes."]}}